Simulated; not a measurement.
{"formula": "CuFeIrO6", "space_group": "C2/c", "property": "magnetic ground state among collinear orders", "method": {"name": "r²SCAN+U (U = 3 eV on Cu and 2.5 eV on Fe)", "program": "dft", "known_error": "On oxides and halides with a U in our tests, it told rightly whether a magnet has a net moment or is an antiferromagnet in 158 of 184, missed measured ordered moments by 0.3 μB on average, and gave an order to 10 of 11 that really have none. Its competing phases and elements may have used any of our builds. Put on one zero, their energies agreed within 0.13 meV per atom in nine of ten, but about one magnetic run in fifty ended in another state."}, "notes": ["The moments are spins alone, and a site's is that within a sphere whose radius is about 0.4 of its atom's shortest bond. That holds only a third to three quarters of a 4d or 5d ion's spin.", "A label such as O2 counts that element's sites, in the structure's order.", "The values with spin–orbit coupling rest on a further run, with no atom moved and the spins started along c. All the others leave it out.", "The ground state's band edges weren't searched for again with spin–orbit coupling, so its gap with that may be too wide. The ground state's two gaps alone don't show whether spin–orbit coupling has inverted the bands.", "The magnetic orders were compared without spin–orbit coupling, which is strong on Ir, and can change which is lowest.", "Where Cu is beyond divalent, the gap and the moments can be false: r²SCAN with a U gave both to LaCuO₃, whose films are paramagnetic metals (Wang et al., arXiv:2504.07369, 2025).", "With a U, an order of the d orbitals can distort a crystal far more than it really does."], "caution": "Some of these results are doubtful; see the notes after them.", "values": {"magnetic_order": "antiferromagnetic", "kind_of_order_is_decided_in_this_method": false, "net_moment_μB_per_formula_unit": 0.0, "site_moments_μB": {"Cu": [0.69, -0.69], "Fe": [3.43, -3.43], "Ir": [0.9, -0.9], "O2": [0.21, -0.21], "O3": [0.17, -0.17], "O1": [0.23, -0.23]}, "with_spin_orbit": {"sizes_of_spin_moments_μB": {"Cu": 0.68, "Fe": 3.43, "Ir": 0.82, "O": 0.19}}, "without_it_on_the_same_k_points": {"sizes_of_spin_moments_μB": {"Cu": 0.69, "Fe": 3.43, "Ir": 0.9, "O": 0.2}}, "list_of_orders": [{"order": "Cu opposed to Fe (spins opposed in all of the Cu–Fe pairs at 3.52 Å, all at 3.54 Å and none of the Cu–Cu pairs at 4.33 Å) (0.7 μB on Ir)", "energy_meV_per_magnetic_atom": -7.2}, {"order": "spins opposed in half of the Cu–Fe pairs at 3.52 Å, half at 3.54 Å and none of the Cu–Cu pairs at 4.33 Å (0.6 μB on Ir)", "energy_meV_per_magnetic_atom": -2.5}, {"order": "spins opposed in half of the Cu–Fe pairs at 3.52 Å, half at 3.54 Å and all of the Cu–Cu pairs at 4.33 Å (0.6 μB on Ir)", "energy_meV_per_magnetic_atom": -2.5}, {"order": "the ground state's order (spins opposed in none of the Cu–Fe pairs at 3.52 Å, all at 3.54 Å and none of the Cu–Cu pairs at 4.33 Å)", "energy_meV_per_magnetic_atom": -1.5}, {"order": "Cu opposed to Fe (spins opposed in all of the Cu–Fe pairs at 3.52 Å, all at 3.54 Å and none of the Cu–Cu pairs at 4.33 Å) (0.6 μB on Ir)", "energy_meV_per_magnetic_atom": -0.3}, {"order": "parallel spins on Cu and Fe with Ir opposed (0.6 μB on Ir)", "energy_meV_per_magnetic_atom": 0}]}, "structure": {"cell": {"a": 5.174, "b": 8.391, "c": 8.71, "beta": 92.83}, "sites": [["Cu", "4a", 0, 0, 0], ["Fe", "4e", 0, 0.3326, 0.25], ["Ir", "4e", 0, 0.6729, 0.25], ["O", "8f", 0.1269, 0.5, 0.1318], ["O", "8f", 0.1551, 0.1679, 0.6269], ["O", "8f", 0.1691, 0.176, 0.1347]], "relaxed_in": "r²SCAN+U (U = 3 eV on Cu and 2.5 eV on Fe)", "starting_structure": "a calculated one from the Alexandria database"}, "ground_state": {"method": "r²SCAN+U", "program": "dft", "energy_above_hull_meV_per_atom": 131}, "notes_on_the_results": {"notes": ["By their coarse meshes of k-points, the list's energies can be several meV off.", "The crystal's relaxation began in space group P-31c with 18 atoms in the primitive cell, and didn't keep that symmetry.", "The magnetic order is undecided, since the runs disagree on how the lowest states rank. One of them has a net moment of 5.9 μB per formula unit, and the values are for another. Spins are opposed in all of the Fe–Ir pairs at 2.86 Å and in none at 2.91 Å.", "This is the lowest state found from 24 collinear starts. The list's distances and energies, per Cu or Fe or Ir atom, are from rougher runs with fewer k-points, on the structure relaxed from parallel spins. With the two compared states relaxed and with the full k-points, this state lies 38 meV per Cu or Fe or Ir atom below the state whose large Cu and Fe spins are parallel. The order that is lowest in the list was relaxed too, and ended clearly higher. The list leaves out further states, from −2.0 up.", "By our own fit to the orders' energies, the couplings compete. So a non-collinear order, which this search leaves out, may be lower.", "This order ends lower than in the list, after a relaxation that strains the crystal by up to 2.6% and shifts atoms by up to 0.09 Å.", "The electrons with a U may settle in several states, and this is the lowest that a search found in this cell. The orbitals with a U have less symmetry than the starting structure, and the atoms were free to follow. A run that starts from free atoms' orbitals, with high parallel spins, ends instead in a metal. That lies 9 meV per atom above the lowest state that a search of the orbitals finds, with both on a starting guess that a learned potential had relaxed and DFT hadn't.", "The crystal has moments on Ir, which has no U, and in our tests on such compounds so narrow a gap in r²SCAN+U was typically a seventh of HSE06's."]}}